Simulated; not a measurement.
{"formula": "La3MnCo8", "space_group": "R3m", "property": "relaxed structure and formation energy", "method": {"name": "r²SCAN", "program": "dft", "known_error": "On magnetic metals in our tests, it missed measured formation enthalpies by 0.08 eV per atom and volumes by 2% on average. Its competing phases and elements may have used any of our builds. Put on one zero, their energies agreed within 0.13 meV per atom in nine of ten, but about one magnetic run in fifty ended in another state."}, "notes": ["A learned potential took the relaxation's first steps, and DFT finished it. No distortion of lower symmetry was looked for, except any that an order of spins or orbitals brings, so the crystal may be unstable against one.", "The hull is built from a list of measured and predicted phases of these elements, in the same method. Most of those were relaxed by a learned potential and then loosely by DFT, which in a few left the potential's cell as it was.", "In our tests the cohesive energies of 22 transition metals missed by 0.4 eV per atom on average, and a compound carries its elements' errors in proportion.", "The states at the Fermi level are averaged over about 0.1 eV.", "A label such as La1 counts that element's sites, in the structure's order.", "Our list of phases has no other structure of this formula, so none was compared.", "r²SCAN puts the magnetic metals Cr, Fe and Co too low in energy beside many of their compounds, so one that has been made can seem unstable, most of all where that element is among its competing phases. In our tests, the formation energies of CoSb, Co₂P, Zr₂Co, HfCo₂, FeGe, FeSi and Cr₃Si lay about 0.1 to 0.2 eV per atom above measured ones, but those of Pt's alloys with Cr or Fe (CrPt₃, FePt, FePt₃ and Fe₃Pt) lay about as far below.", "r²SCAN can give a metal moments that are too large, or that the real one lacks, and can choose the wrong order."], "structure": {"cell": {"a": 4.957, "c": 26.856}, "sites": [["La", "3a", 0, 0, 0], ["La", "3a", 0, 0, 0.1245], ["La", "3a", 0, 0, 0.5076], ["Mn", "3a", 0, 0, 0.6218], ["Co", "3a", 0, 0, 0.3105], ["Co", "3a", 0, 0, 0.8146], ["Co", "9b", 0.1647, 0.8353, 0.9022], ["Co", "9b", 0.1661, 0.8339, 0.3944]], "relaxed_in": "r²SCAN", "before_relaxation": {"source": "a guess, made by putting other elements into a known structure and scaling its cell", "space_group": "R3m", "cell": {"a": 5.095, "c": 25.02}, "sites": [["La", "3a", 0, 0, 0], ["La", "3a", 0, 0, 0.1281], ["La", "3a", 0, 0, 0.5097], ["Mn", "3a", 0, 0, 0.631], ["Co", "3a", 0, 0, 0.3157], ["Co", "3a", 0, 0, 0.8163], ["Co", "9b", 0.1663, 0.8337, 0.9018], ["Co", "9b", 0.1691, 0.8309, 0.3973]]}}, "values": {"formation_energy_eV_per_atom": 0.074, "energy_above_hull_meV_per_atom": 147, "cohesive_energy_eV_per_atom": 4.33, "band_gap_eV": 0.0, "states_at_fermi_level_per_eV_per_atom": 0.77, "unenhanced_sommerfeld_coefficient_mJ_per_K2_per_mol_of_atoms": 1.8, "density_g_per_cm3": 8.22, "volume_Å3_per_atom": 15.87, "magnetic_order": "antiferromagnetic", "kind_of_order_is_decided_in_this_method": true, "net_moment_μB_per_formula_unit": 0.0, "dimensions_of_bonding": 3, "is_polar": true, "nearest_neighbours_Å": {"Co–Co": 2.45, "Mn–Co": 2.86, "La–Co": 2.93}, "neighbours": {"La1": "12 Co (3 at 2.93, 6 at 2.97 and 3 at 2.98 Å), 3 Mn at 3.10 Å and 1 La at 3.34 Å", "La2": "12 Co (3 at 2.93, 6 at 3.01 and 3 at 3.32 Å) and 4 La (3 at 3.16 and 1 at 3.34 Å)", "La3": "12 Co (3 at 2.95, 6 at 2.97 and 3 at 3.36 Å), 1 Mn at 3.07 Å and 3 La at 3.16 Å", "Mn": "12 Co (6 at 2.86, 3 at 2.92 and 3 at 3.18 Å) and 4 La (1 at 3.07 and 3 at 3.10 Å)", "Co1": "6 Co (3 at 2.48 and 3 at 2.67 Å), 3 Mn at 2.92 Å and 3 La at 2.93 Å [icosahedron]", "Co2": "6 Co (3 at 2.74 and 3 at 2.75 Å) and 6 La (3 at 2.93 and 3 at 2.95 Å) [icosahedron]", "Co3": "6 Co at 2.45 to 2.75 Å, 2 Mn at 2.86 Å and 4 La (2 at 2.97, 1 at 2.98 and 1 at 3.32 Å) [icosahedron]", "Co4": "6 Co at 2.47 to 2.74 Å, 5 La (2 at 2.97, 2 at 3.01 and 1 at 3.36 Å) and 1 Mn at 3.18 Å [icosahedron]"}, "lowest_mixture_of_other_formulas": [{"formula": "LaCo3", "space_group": "R-3m", "share_of_atoms": 0.5, "formation_energy_eV_per_atom": -0.036, "structure_is_from": "Alexandria"}, {"formula": "LaCo", "space_group": "P6_3/mmc", "share_of_atoms": 0.25, "formation_energy_eV_per_atom": -0.07, "structure_is_from": "our own calculations"}, {"formula": "MnCo2", "space_group": "Cmmm", "share_of_atoms": 0.25, "formation_energy_eV_per_atom": -0.151, "structure_is_from": "our own calculations"}], "energy_above_that_mixture_meV_per_atom": 147}, "notes_on_the_results": {"notes": ["The formation energy is relative to double hcp La, antiferromagnetic δ-Mn (lower in r²SCAN than its usual form) and ferromagnetic fcc Co (lower in r²SCAN than its usual form)."]}, "run_times": {"relaxation_and_ground_state": ["The learned potential PET-OMat, first guess at the structure, which DFT may not use (12 atoms): 9 s on 4 vCPUs (Intel Xeon).", "r²SCAN single point, 7 runs (12 atoms, spin-polarised): from 82 s (50 k-points) to 2.2 min (256 k-points, light settings) on 4 vCPUs, summing to 13 min.", "r²SCAN single point (24 atoms, 128 k-points, spin-polarised, light settings): 56 s on 16 vCPUs (AMD EPYC).", "r²SCAN relaxation, 11 runs (spin-polarised): from 19 s (12 atoms, 242 k-points, 3 steps) to 1.8 min (24 atoms, 98 k-points, 12 steps) on 16 vCPUs, summing to 9.2 min.", "r²SCAN single point, 21 runs (spin-polarised): from 34 s (24 atoms, 25 k-points) to 76 s (12 atoms, 256 k-points, light settings) on 4 vCPUs, summing to 16 min.", "r²SCAN single point, 26 runs (spin-polarised): from 18 s to 3.7 min (both of those: 24 atoms, 128 k-points, light settings) on 16 vCPUs, summing to 18 min.", "r²SCAN single point with band energies (24 atoms, 256 k-points, bands at 88 k-points, spin-polarised): 2.8 min on 16 vCPUs (Intel Xeon).", "Together these used 10 vCPU-hours."]}}